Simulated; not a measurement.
{"material": "amorphous SiO₂/largely crystalline HfO₂ with an oxide layer of 75% Al and 25% Gd", "family": "dipole layers between amorphous silica and largely crystalline hafnia", "design": {"dopant": "Al", "codopant": "Gd", "share": 25}, "added_cations_1e14_per_cm2": {"Al": 5.44, "Gd": 1.81}, "method": "Learned potentials made this structure. NEP89 quenched the two films, and PET-MAD relaxed them, and then, with every mass set to 25 u, melted the middle of the stack at 5000 K, held it at 3200 K for 4.5 ps, cooled it to 1400 K in 9 ps and then to 100 K, and relaxed it. r²SCAN in VASP at 420 eV (PAW, Γ point, dipole correction) then relaxed it for up to 12 steps, towards 0.12 eV/Å. Atoms tagged 0 stayed where the potentials put them, and those tagged 2 moved as one body. A threshold shift is the vacuum step of a blank, which is the same stack with a layer of HfO₂, less this stack's. The learned potential is poor for open 4f shells, so it melted Y in place of Gd, and only the DFT relaxation tells the two apart. There Gd is trivalent, with its 4f electrons held in the core, so their levels are left out of the gap. Our DFT code has no PAW file of Eu, Gd or Yb with 4f in the core, so VASP calculated these cells. The undoped ones are our DFT code's.", "check_against_measurements": "This method missed its check: for six elements, differences between mean shifts were 0.32 V off, where 0.25 was allowed and predicting no change gives 0.44. That supports a large change's direction, and not its size. The other quantities are unchecked. Measured with Al alone, in other stacks: +40 mV for each 10¹⁴/cm² (Suarez-Segovia et al., IEEE Electron Device Letters), and +0.12 V for 0.56 nm of its oxide (Zheng et al., IEEE Transactions on Electron Devices, 2022). Measured with Gd alone, in other stacks: about −0.35 V from a cap of unknown dose, though +0.11 V without the gate's silicon overlayer (Caraveo-Frescas et al., Applied Physics Letters, 2012).", "limits": "There is no silicon channel, gate metal or fixed charge, and the layer was put at the interface by hand. The potentials have no explicit long-range electrostatics. PET-MAD's energies favour large dipoles more than r²SCAN's do, so it probably exaggerates differences between layers. The slab's free faces can set its gap. The melt's height is fixed by an assumed volume for each oxide, which the added thickness mostly repeats.", "note": "This is one small glass. Its step scatters from glass to glass by 0.6 to 1.2 V, depending on the layer, so only the mean of many is a prediction. A state's shares are of its weight inside VASP's PAW spheres, and another division would give other shares.", "zero_of_the_shifts": "The blank only adds HfO₂ to HfO₂, which should shift nothing, yet its vacuum step lies 0.26 ± 0.05 V from that of the stack with no layer, for an unknown cause. So the zero of these shifts is unsure by about that much, and those from the blank were mostly more negative than the measured ones. This layer's mean shift is negative from the blank and positive from the stack with no layer, so the calculation doesn't show which way it moves a threshold.", "threshold_shift_of_all_cells_V": {"mean": -0.094, "standard_error": 0.076, "cells": 127, "mean_from_the_stack_with_no_layer": 0.171}, "r2SCAN": {"vacuum_step_hafnia_less_silica_eV": -2.222, "slab_gap_eV": 3.407, "highest_filled_state_shares": {"Si": 0.0, "O": 0.99, "Hf": 0.0, "Al": 0.0, "Gd": 0.0}, "lowest_empty_state_shares": {"Si": 0.0, "O": 0.14, "Hf": 0.86, "Al": 0.0, "Gd": 0.0}, "threshold_shift_V": 1.601, "largest_force_left_eV_per_angstrom": 0.214, "dopants": {"Al": {"effective_coordination_number": 4.23, "oxygen_bond_angstrom": 1.794, "share_of_its_oxygens_on_Si": 0.7, "share_of_its_oxygens_on_Hf": 0.35}, "Gd": {"effective_coordination_number": 6.53, "oxygen_bond_angstrom": 2.329, "share_of_its_oxygens_on_Si": 0.46, "share_of_its_oxygens_on_Hf": 0.69}}, "Si_O_Si_bridges": 39, "oxygens_on_one_Si": 18, "O_O_bonds": 0}, "structure_from_the_learned_potentials": {"cell_angstrom": [10.5, 10.5, 29.0], "elements": "Si O O Si Si O O O O Si O O O Si O Si O Si O O O O Si O Si Si Si Si O O Si O O O Si Si Si Si O O O O Si O O O Si O O O O O O O O Si O O O O O O O O O Si O Si O Si O Si O O O Hf O O Hf O Hf Hf Hf O O Hf Hf O Hf O O O Hf O Hf O O O O O Hf Hf O O Hf O Hf O O O O O O Hf Hf O O Hf O O O O O Hf O Hf O O O Hf O Hf O O O Hf Hf O O Hf O O O O O O Al Gd Al O O O O Al O O O Al O Gd O Al O Al", "tags": "01111010111010101101110001110011001101001000010100111111110111100010000121221121212121122221121111212221221111211112212212112222221221121211212111111111111111111111", "positions_angstrom": [[6.169, 8.598, 8.579], [0.267, 0.098, 11.909], [10.265, 3.164, 9.796], [9.496, 10.166, 11.028], [6.875, 0.184, 15.391], [3.147, 6.063, 6.82], [1.718, 4.785, 10.839], [7.966, 6.501, 6.077], [5.578, 8.003, 9.996], [7.881, 8.765, 13.163], [0.758, 2.951, 14.714], [3.481, 0.656, 8.24], [5.438, 10.043, 15.784], [1.668, 5.991, 7.51], [6.446, 8.22, 12.569], [1.436, 3.488, 6.211], [2.198, 9.138, 12.829], [1.763, 0.175, 12.431], [7.749, 8.847, 8.771], [6.707, 5.979, 14.232], [5.179, 0.956, 10.265], [2.748, 7.025, 11.439], [9.06, 3.06, 6.557], [9.16, 4.525, 7.201], [2.323, 1.757, 8.428], [1.236, 3.308, 10.547], [7.024, 5.32, 15.67], [1.567, 6.332, 10.536], [2.502, 4.258, 5.198], [5.231, 5.897, 5.42], [8.796, 7.847, 9.509], [9.133, 2.316, 13.381], [0.892, 1.212, 8.949], [1.892, 6.64, 8.99], [6.414, 7.315, 11.216], [10.47, 3.206, 13.259], [6.396, 6.218, 6.564], [2.43, 7.539, 12.913], [6.425, 4.864, 7.501], [9.197, 1.808, 7.59], [8.955, 7.594, 13.33], [5.918, 7.503, 7.42], [6.14, 3.351, 6.924], [2.119, 2.193, 6.875], [5.834, 2.175, 7.994], [2.541, 2.825, 9.629], [3.899, 4.96, 5.847], [4.773, 0.466, 13.013], [10.445, 3.09, 5.616], [4.702, 3.563, 6.175], [4.283, 5.068, 13.685], [2.774, 0.572, 11.241], [0.113, 6.735, 11.062], [0.988, 2.704, 12.063], [5.864, 5.856, 11.676], [4.258, 1.158, 11.575], [6.636, 1.595, 14.561], [8.965, 0.86, 10.068], [7.493, 2.953, 6.042], [4.313, 2.67, 12.08], [7.706, 9.589, 14.548], [9.884, 8.918, 10.066], [2.136, 0.84, 13.855], [9.209, 6.753, 8.408], [0.376, 6.528, 6.59], [5.028, 0.92, 8.658], [8.305, 9.848, 12.033], [9.854, 1.72, 9.073], [5.696, 10.062, 8.158], [9.309, 6.097, 6.96], [1.32, 4.409, 7.571], [5.766, 5.178, 13.129], [7.409, 10.151, 21.984], [8.957, 6.437, 19.278], [2.155, 2.415, 23.75], [5.659, 3.787, 22.275], [10.352, 5.984, 16.224], [9.213, 8.826, 20.233], [3.911, 6.37, 23.377], [2.141, 8.435, 19.975], [2.159, 3.785, 22.277], [1.528, 6.753, 15.551], [9.158, 9.037, 22.277], [3.928, 8.595, 17.96], [5.662, 5.225, 23.801], [7.454, 2.575, 19.686], [0.27, 7.567, 19.601], [7.407, 7.625, 21.793], [0.411, 6.372, 23.377], [0.406, 7.624, 21.793], [9.159, 7.666, 23.75], [5.641, 8.868, 20.134], [2.14, 9.81, 17.829], [5.66, 10.475, 23.8], [2.201, 4.4, 18.069], [1.901, 2.757, 16.828], [7.424, 3.963, 18.254], [9.198, 3.577, 20.246], [2.156, 7.665, 23.752], [0.17, 8.769, 18.014], [2.158, 9.036, 22.279], [7.41, 6.372, 23.376], [3.904, 7.624, 21.794], [10.075, 0.908, 16.42], [0.409, 1.122, 23.375], [0.409, 10.149, 21.987], [0.19, 2.27, 19.654], [5.631, 3.694, 20.172], [0.784, 0.608, 18.803], [10.282, 3.434, 17.865], [0.405, 2.373, 21.791], [7.599, 8.995, 18.153], [3.964, 2.72, 14.924], [9.24, 5.252, 17.695], [7.476, 7.782, 19.669], [9.159, 10.475, 23.801], [3.902, 2.373, 21.791], [5.559, 4.813, 18.376], [0.41, 4.901, 21.988], [2.16, 10.474, 23.801], [2.074, 3.241, 19.888], [5.656, 2.416, 23.746], [5.927, 6.476, 19.39], [4.042, 7.548, 19.609], [2.162, 5.224, 23.802], [3.909, 1.122, 23.375], [9.156, 2.416, 23.746], [3.909, 4.9, 21.987], [5.656, 7.666, 23.749], [9.159, 3.787, 22.275], [5.516, 4.815, 16.239], [7.41, 1.123, 23.374], [3.908, 10.149, 21.987], [8.862, 1.188, 19.296], [4.104, 3.369, 18.085], [5.658, 9.037, 22.276], [4.079, 2.131, 19.655], [7.404, 2.376, 21.79], [5.928, 1.302, 19.35], [9.265, 10.33, 17.857], [9.16, 5.225, 23.801], [3.497, 0.452, 18.94], [7.41, 4.902, 21.985], [1.959, 8.516, 16.17], [2.78, 0.428, 16.293], [9.99, 4.728, 13.072], [5.118, 2.228, 13.598], [5.628, 10.08, 18.048], [7.762, 2.931, 14.175], [7.944, 7.092, 10.685], [1.073, 6.834, 13.552], [3.361, 7.433, 14.214], [6.391, 3.638, 13.274], [4.035, 4.465, 15.273], [7.568, 6.198, 16.892], [8.053, 4.052, 15.511], [2.733, 5.246, 16.181], [0.194, 2.506, 16.379], [7.505, 0.577, 16.825], [3.586, 9.612, 14.712], [3.604, 5.737, 18.816], [10.026, 6.409, 12.675], [0.852, 5.822, 18.672], [2.425, 1.894, 15.298]]}, "structure_after_r2SCAN": {"cell_angstrom": [10.5, 10.5, 29.0], "elements": "Si O O Si Si O O O O Si O O O Si O Si O Si O O O O Si O Si Si Si Si O O Si O O O Si Si Si Si O O O O Si O O O Si O O O O O O O O Si O O O O O O O O O Si O Si O Si O Si O O O Hf O O Hf O Hf Hf Hf O O Hf Hf O Hf O O O Hf O Hf O O O O O Hf Hf O O Hf O Hf O O O O O O Hf Hf O O Hf O O O O O Hf O Hf O O O Hf O Hf O O O Hf Hf O O Hf O O O O O O Al Gd Al O O O O Al O O O Al O Gd O Al O Al", "tags": "01111010111010101101110001110011001101001000010100111111110111100010000121221121212121122221121111212221221111211112212212112222221221121211212111111111111111111111", "positions_angstrom": [[6.169, 8.598, 8.579], [0.247, 0.137, 11.934], [10.281, 3.175, 9.782], [9.486, 10.186, 11.049], [6.901, 0.196, 15.398], [3.147, 6.063, 6.82], [1.746, 4.811, 10.831], [7.966, 6.501, 6.077], [5.605, 7.988, 10.009], [7.897, 8.765, 13.179], [0.777, 3.035, 14.693], [3.481, 0.656, 8.24], [5.453, 10.118, 15.842], [1.668, 5.991, 7.51], [6.474, 8.183, 12.593], [1.436, 3.488, 6.211], [2.143, 9.206, 12.886], [1.738, 0.254, 12.464], [7.749, 8.847, 8.771], [7.021, 5.847, 14.208], [5.156, 0.984, 10.27], [2.754, 7.082, 11.465], [9.06, 3.06, 6.557], [9.16, 4.525, 7.201], [2.323, 1.757, 8.428], [1.254, 3.338, 10.523], [7.383, 5.231, 15.668], [1.595, 6.36, 10.544], [2.502, 4.258, 5.198], [5.231, 5.897, 5.42], [8.808, 7.86, 9.503], [9.207, 2.28, 13.278], [0.892, 1.212, 8.949], [1.892, 6.64, 8.99], [6.45, 7.295, 11.22], [10.504, 3.233, 13.222], [6.396, 6.218, 6.564], [2.41, 7.617, 12.926], [6.425, 4.864, 7.501], [9.197, 1.808, 7.59], [9.011, 7.636, 13.346], [5.918, 7.503, 7.42], [6.14, 3.351, 6.924], [2.119, 2.193, 6.875], [5.834, 2.175, 7.994], [2.551, 2.837, 9.613], [3.899, 4.96, 5.847], [4.76, 0.497, 13.018], [10.445, 3.09, 5.616], [4.702, 3.563, 6.175], [4.507, 5.155, 13.85], [2.756, 0.601, 11.262], [0.16, 6.775, 11.108], [1.036, 2.732, 12.043], [5.948, 5.825, 11.7], [4.238, 1.197, 11.582], [6.661, 1.549, 14.494], [8.964, 0.874, 10.079], [7.493, 2.953, 6.042], [4.28, 2.705, 12.111], [7.703, 9.56, 14.584], [9.88, 8.937, 10.082], [2.145, 0.946, 13.878], [9.209, 6.753, 8.408], [0.376, 6.528, 6.59], [5.028, 0.92, 8.658], [8.288, 9.862, 12.052], [9.854, 1.72, 9.073], [5.696, 10.062, 8.158], [9.309, 6.097, 6.96], [1.32, 4.409, 7.571], [5.939, 5.158, 13.164], [7.397, 10.425, 22.069], [8.919, 6.771, 19.405], [2.143, 2.69, 23.834], [5.648, 4.061, 22.359], [11.046, 5.708, 16.675], [9.205, 9.135, 20.34], [3.899, 6.645, 23.462], [2.133, 8.712, 20.088], [2.147, 4.06, 22.361], [1.82, 6.821, 15.58], [9.146, 9.312, 22.362], [3.893, 8.886, 18.082], [5.65, 5.5, 23.885], [7.453, 2.889, 19.774], [0.252, 7.867, 19.73], [7.396, 7.9, 21.877], [0.399, 6.646, 23.462], [0.394, 7.898, 21.877], [9.147, 7.941, 23.835], [5.619, 9.13, 20.249], [2.122, 10.044, 17.899], [5.649, 10.75, 23.884], [2.115, 4.721, 18.024], [1.906, 3.058, 16.796], [7.468, 4.352, 18.424], [9.219, 3.869, 20.331], [2.144, 7.94, 23.837], [0.17, 9.006, 18.084], [2.146, 9.31, 22.363], [7.399, 6.646, 23.461], [3.892, 7.898, 21.878], [10.12, 1.16, 16.532], [0.397, 1.397, 23.459], [0.397, 10.424, 22.071], [0.207, 2.492, 19.746], [5.61, 4.022, 20.254], [0.759, 0.815, 18.925], [10.335, 3.579, 18.01], [0.393, 2.648, 21.875], [7.614, 9.283, 18.288], [4.057, 2.792, 14.997], [9.413, 5.425, 18.032], [7.451, 8.083, 19.778], [9.147, 10.75, 23.885], [3.89, 2.648, 21.876], [5.506, 5.071, 18.454], [0.399, 5.176, 22.072], [2.148, 10.749, 23.886], [2.064, 3.484, 19.923], [5.644, 2.691, 23.83], [5.93, 6.85, 19.203], [4.023, 7.812, 19.688], [2.15, 5.498, 23.886], [3.898, 1.397, 23.46], [9.144, 2.691, 23.831], [3.897, 5.175, 22.072], [5.645, 7.941, 23.833], [9.147, 4.062, 22.359], [5.847, 4.926, 16.349], [7.398, 1.398, 23.458], [3.896, 10.424, 22.072], [8.827, 1.506, 19.321], [4.075, 3.656, 18.115], [5.646, 9.312, 22.361], [4.02, 2.446, 19.695], [7.393, 2.65, 21.874], [5.904, 1.681, 19.354], [9.282, 10.592, 17.94], [9.148, 5.5, 23.885], [3.451, 0.771, 18.988], [7.398, 5.177, 22.069], [2.033, 8.569, 16.292], [2.711, 0.607, 16.341], [9.997, 4.751, 13.058], [5.135, 2.254, 13.598], [5.623, 10.375, 18.116], [7.828, 2.823, 14.099], [7.979, 7.099, 10.69], [1.105, 6.863, 13.636], [3.393, 7.52, 14.208], [6.461, 3.58, 13.232], [4.318, 4.515, 15.432], [8.221, 6.196, 16.632], [8.21, 3.827, 15.497], [3.131, 5.476, 16.304], [0.172, 2.788, 16.398], [7.564, 0.684, 16.785], [3.57, 9.74, 14.763], [3.568, 6.001, 18.939], [10.073, 6.442, 12.713], [0.794, 6.022, 19.083], [2.407, 2.077, 15.308]]}, "run_times": ["melt and quench of 2 cells with the learned potential PET-MAD, 64 runs (164 atoms): 2,095 to 5,584 s each on 4 vCPUs (AMD EPYC, Intel Xeon).", "r²SCAN relaxation in VASP, 128 runs (164 atoms): 663 to 18,390 s each on 16 vCPUs (AMD EPYC, Intel Xeon).", "HSE06 single point in VASP, 4 runs (164 atoms): 1,049 to 1,639 s each on 16 vCPUs (AMD EPYC, Intel Xeon)."]}